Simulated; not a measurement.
{"formula": "LaOs2", "space_group": "P6_3/mmc", "property": "formation and cohesive energy", "units": {"formation energy": "eV per atom", "cohesive energy": "eV per atom"}, "notes": ["These energies are for 0 K, without zero-point motion, and without spin–orbit coupling unless their method names it.", "The starting structure is a calculated one from the Materials Project, with 12 atoms in the primitive cell.", "Each ground state has the lowest of a few collinear magnetic orders, which needn't be the real crystal's.", "A method without structure_from relaxed the crystal itself. Its time sums all of its runs on this crystal, with any search of magnetic orders. A method with structure_from starts from that ground state, whose runs its time leaves out, and so does one with relaxed_again_from, which then relaxes the crystal by its own method. Runs on elements and free atoms, which many crystals share, are mostly left out too. Machines differ, so like runs' times can differ severalfold. K-points are counted before symmetry."], "calculated": {"learned potentials": [{"method": "MACE-MPA-0 (a learned potential that was trained on PBE), at its own relaxed structure and not DFT's", "program": "UPET 0.3.1; MACE 0.3.16; ASE 3.30", "values": {"formation energy": -0.073}, "vCPU_hours": 0.24, "longest_run": "The learned potentials MACE-MPA-0, PET-MAD, PET-OMat and PET-OMATPES, relaxation in each (4 atoms): 41 s on 4 vCPUs (AMD EPYC)", "time_is_shared_with": ["PET-MAD", "PET-OMATPES", "PET-OMat"]}, {"method": "PET-MAD (a learned potential that was trained on r²SCAN), at its own relaxed structure and not DFT's", "program": "UPET 0.3.1; MACE 0.3.16; ASE 3.30", "values": {"formation energy": -0.045}, "vCPU_hours": 0.24, "longest_run": "The learned potentials MACE-MPA-0, PET-MAD, PET-OMat and PET-OMATPES, relaxation in each (4 atoms): 41 s on 4 vCPUs (AMD EPYC)", "time_is_shared_with": ["PET-OMATPES", "PET-OMat", "MACE-MPA-0"]}, {"method": "PET-OMat (a learned potential that was trained on PBE), at its own relaxed structure and not DFT's", "program": "UPET 0.3.1; MACE 0.3.16; ASE 3.30", "values": {"formation energy": -0.061}, "vCPU_hours": 0.24, "longest_run": "The learned potentials MACE-MPA-0, PET-MAD, PET-OMat and PET-OMATPES, relaxation in each (4 atoms): 41 s on 4 vCPUs (AMD EPYC)", "time_is_shared_with": ["PET-MAD", "PET-OMATPES", "MACE-MPA-0"]}, {"method": "PET-OMATPES (a learned potential that was trained on r²SCAN), at its own relaxed structure and not DFT's", "program": "UPET 0.3.1; MACE 0.3.16; ASE 3.30", "values": {"formation energy": -0.118}, "vCPU_hours": 0.24, "longest_run": "The learned potentials MACE-MPA-0, PET-MAD, PET-OMat and PET-OMATPES, relaxation in each (4 atoms): 41 s on 4 vCPUs (AMD EPYC)", "time_is_shared_with": ["PET-MAD", "PET-OMat", "MACE-MPA-0"]}], "the local density approximation": [{"method": "LDA", "program": "our DFT code", "notes": ["Its PAW files were made for PBE, and in tests two programs' LDA formation energies typically differed by 0.01 eV per atom, and by 0.02 in oxides."], "values": {"formation energy": -0.02}, "magnetic_order": "none", "vCPU_hours": 0.4, "longest_run": "Our DFT code, LDA single point with band energies (12 atoms, 320 k-points, bands at 112 k-points): 46 s on 4 vCPUs (Intel Xeon)"}], "GGAs": [{"method": "AM05", "program": "VASP 6.6.1", "values": {"formation energy": 0.015}, "magnetic_order": "none"}, {"method": "BLYP", "program": "our DFT code", "values": {"formation energy": -0.175}, "magnetic_order": "none", "vCPU_hours": 0.81, "longest_run": "Our DFT code, BLYP single point (12 atoms, 196 k-points, spin-polarised, light settings): 60 s on 4 vCPUs (Intel Xeon)"}, {"method": "PBE", "program": "VASP 6.6.1", "values": {"formation energy": -0.047}, "magnetic_order": "none"}, {"method": "PBE", "program": "our DFT code", "values": {"formation energy": -0.04}, "magnetic_order": "none", "vCPU_hours": 0.91, "longest_run": "Our DFT code, PBE single point (12 atoms, 196 k-points, spin-polarised, light settings): 47 s on 4 vCPUs (Intel Xeon)"}, {"method": "PBEsol", "program": "our DFT code", "values": {"formation energy": -0.01}, "magnetic_order": "none", "vCPU_hours": 0.93, "longest_run": "Our DFT code, PBEsol single point (12 atoms, 196 k-points, spin-polarised, light settings): 51 s on 16 vCPUs (Intel Xeon)"}, {"method": "PBEsol", "program": "VASP 6.6.1", "values": {"formation energy": -0.018}, "magnetic_order": "none"}, {"method": "revPBE", "program": "our DFT code", "values": {"formation energy": -0.037}, "magnetic_order": "none", "vCPU_hours": 0.78, "longest_run": "Our DFT code, revPBE single point (12 atoms, 196 k-points, spin-polarised, light settings): 52 s on 4 vCPUs (Intel Xeon)"}, {"method": "RPBE", "program": "our DFT code", "values": {"formation energy": -0.036}, "magnetic_order": "none", "vCPU_hours": 0.83, "longest_run": "Our DFT code, RPBE single point (12 atoms, 196 k-points, spin-polarised, light settings): 51 s on 4 vCPUs (Intel Xeon)"}], "GGAs with dispersion forces": [{"method": "BEEF-vdW", "program": "VASP 6.6.1", "values": {"formation energy": -0.067}, "magnetic_order": "none"}, {"method": "optB86b-vdW", "program": "VASP 6.6.1", "values": {"formation energy": -0.072}, "magnetic_order": "none"}, {"method": "optB88-vdW", "program": "VASP 6.6.1", "values": {"formation energy": -0.13}, "magnetic_order": "none"}, {"method": "PBE+D3", "program": "our DFT code", "values": {"formation energy": -0.038}, "magnetic_order": "none", "vCPU_hours": 0.79, "longest_run": "Our DFT code, PBE+D3 single point (12 atoms, 196 k-points, spin-polarised, light settings): 43 s on 4 vCPUs (Intel Xeon)"}, {"method": "rev-vdW-DF2", "program": "VASP 6.6.1", "values": {"formation energy": -0.072}, "magnetic_order": "none"}, {"method": "revPBE+D3", "program": "our DFT code", "values": {"formation energy": -0.021}, "magnetic_order": "none", "vCPU_hours": 0.99, "longest_run": "Our DFT code, revPBE+D3 single point (12 atoms, 196 k-points, spin-polarised, light settings): 49 s on 4 vCPUs (Intel Xeon)"}, {"method": "rVV10", "program": "VASP 6.6.1", "values": {"formation energy": -0.077}, "magnetic_order": "none"}, {"method": "vdW-DF-cx", "program": "VASP 6.6.1", "values": {"formation energy": -0.05}, "magnetic_order": "none"}, {"method": "vdW-DF2", "program": "VASP 6.6.1", "values": {"formation energy": -0.213}, "magnetic_order": "none"}, {"method": "vdW-DF3-opt2", "program": "VASP 6.6.1", "values": {"formation energy": -0.072}, "magnetic_order": "none"}, {"method": "BEEF-vdW, with its ensemble's spread", "program": "VASP 6.6.1", "relaxed_again_from": "r²SCAN", "uncertainty_of_the_calculation": {"formation energy": 0.15}, "values": {"formation energy": -0.066}}], "meta-GGAs": [{"method": "LAK", "program": "VASP 6.6.1", "values": {"formation energy": -0.05}, "magnetic_order": "antiferromagnetic", "notes_on_the_results": {"notes": ["Its formation energy is from double hcp La (space group P6_3/mmc, antiferromagnetic in LAK, unlike the real metal) and hcp Os (space group P6_3/mmc)."]}}, {"method": "MS2", "program": "VASP 6.6.1", "values": {"formation energy": 0.014}, "magnetic_order": "none"}, {"method": "revTPSS", "program": "VASP 6.6.1", "notes": ["In our tests this functional took one or more elements, which it isn't run on, to energies that seem too low by over 0.1 eV per atom. A compound could do the same."], "values": {"formation energy": 0.031}, "magnetic_order": "none"}, {"method": "r²SCAN", "program": "our DFT code", "values": {"formation energy": -0.06, "cohesive energy": 6.78}, "magnetic_order": "none", "vCPU_hours": 0.96, "longest_run": "Our DFT code, r²SCAN single point (12 atoms, 196 k-points, spin-polarised, light settings): 40 s on 4 vCPUs (Intel Xeon)"}, {"method": "r²SCAN", "program": "VASP 6.6.1", "values": {"formation energy": -0.066, "cohesive energy": 6.74}, "magnetic_order": "none"}, {"method": "r²SCAN", "program": "ABINIT 10.8.3", "values": {"formation energy": -0.068}, "magnetic_order": "none"}, {"method": "r²SCAN+D3", "program": "our DFT code", "values": {"formation energy": -0.06}, "magnetic_order": "none", "vCPU_hours": 1.1, "longest_run": "Our DFT code, r²SCAN+D3 single point (12 atoms, 196 k-points, spin-polarised, light settings): 59 s on 4 vCPUs (Intel Xeon)"}, {"method": "r²SCAN+D4", "program": "our DFT code", "values": {"formation energy": -0.059}, "magnetic_order": "none", "vCPU_hours": 0.87, "longest_run": "Our DFT code, r²SCAN+D4 single point (12 atoms, 196 k-points, spin-polarised, light settings): 46 s on 16 vCPUs (Intel Xeon)"}, {"method": "r²SCAN+rVV10", "program": "our DFT code", "values": {"formation energy": -0.045, "cohesive energy": 7.19}, "magnetic_order": "none", "vCPU_hours": 1.1, "longest_run": "Our DFT code, r²SCAN+rVV10 single point (12 atoms, 196 k-points, spin-polarised, light settings): 59 s on 4 vCPUs (Intel Xeon)"}, {"method": "SCAN", "program": "VASP 6.6.1", "values": {"formation energy": -0.106}, "magnetic_order": "none"}, {"method": "r²SCAN+rVV10, corrected for spin–orbit coupling", "program": "our DFT code", "structure_from": "r²SCAN+rVV10", "spin_orbit_shift_from": {"formation energy": "r²SCAN+rVV10+SOC in our DFT code", "cohesive energy": "r²SCAN+rVV10+SOC in our DFT code"}, "values": {"formation energy": -0.067, "cohesive energy": 6.96}, "vCPU_hours": 0.12, "longest_run": "Our DFT code, r²SCAN+rVV10+SOC single point with density of states (12 atoms, 144 k-points, 1,152-point k-mesh for the density of states): 28 s on 16 vCPUs (AMD EPYC)"}, {"method": "r²SCAN, corrected for spin–orbit coupling", "program": "our DFT code", "structure_from": "r²SCAN", "spin_orbit_shift_from": {"formation energy": "r²SCAN+SOC in our DFT code", "cohesive energy": "r²SCAN+SOC in our DFT code"}, "values": {"formation energy": -0.082, "cohesive energy": 6.56}, "vCPU_hours": 0.12, "longest_run": "Our DFT code, r²SCAN+SOC single point with density of states (12 atoms, 144 k-points, 1,152-point k-mesh for the density of states): 27 s on 16 vCPUs (AMD EPYC)"}], "hybrid functionals": [{"method": "B3LYP", "program": "our DFT code", "values": {"formation energy": -0.146}, "magnetic_order": "none", "vCPU_hours": 13, "longest_run": "Our DFT code, B3LYP single point (12 atoms, 75 k-points, spin-polarised): 18 min on 16 vCPUs (Intel Xeon)"}, {"method": "HSE06", "program": "our DFT code", "values": {"formation energy": 0.003}, "magnetic_order": "ferromagnetic", "vCPU_hours": 8.9, "longest_run": "Our DFT code, HSE06 relaxation (12 atoms, 75 k-points, spin-polarised, 6 steps): 13 min on 16 vCPUs (AMD EPYC)"}, {"method": "HSE06+D3", "program": "our DFT code", "values": {"formation energy": -0.028}, "magnetic_order": "ferromagnetic", "vCPU_hours": 7.8, "longest_run": "Our DFT code, HSE06+D3 relaxation (12 atoms, 75 k-points, spin-polarised, 6 steps): 13 min on 16 vCPUs (Intel Xeon)"}, {"method": "HSEsol", "program": "our DFT code", "values": {"formation energy": 0.017}, "magnetic_order": "ferromagnetic", "vCPU_hours": 6.5, "longest_run": "Our DFT code, HSEsol relaxation (12 atoms, 75 k-points, spin-polarised, 7 steps): 8.7 min on 16 vCPUs (AMD EPYC)"}, {"method": "PBE0", "program": "our DFT code", "values": {"formation energy": -0.003}, "magnetic_order": "none", "vCPU_hours": 6.0, "longest_run": "Our DFT code, PBE0 relaxation (12 atoms, 75 k-points, 7 steps): 6.5 min on 16 vCPUs (AMD EPYC)"}, {"method": "r²SCAN0", "program": "our DFT code", "values": {"formation energy": -0.031}, "magnetic_order": "none", "vCPU_hours": 5.9, "longest_run": "Our DFT code, r²SCAN0 single point (12 atoms, 75 k-points, spin-polarised): 6.4 min on 16 vCPUs (Intel Xeon)"}, {"method": "r²SCANh", "program": "our DFT code", "values": {"formation energy": -0.049}, "magnetic_order": "ferromagnetic", "vCPU_hours": 8.4, "longest_run": "Our DFT code, r²SCANh relaxation (12 atoms, 75 k-points, spin-polarised, 5 steps): 14 min on 16 vCPUs (Intel Xeon)"}, {"method": "HSE06, corrected for spin–orbit coupling", "program": "our DFT code", "structure_from": "HSE06", "spin_orbit_shift_from": {"formation energy": "r²SCAN+SOC in our DFT code"}, "values": {"formation energy": -0.016}, "vCPU_hours": 0.24, "longest_run": "Our DFT code, r²SCAN+SOC single point with density of states (12 atoms, 108 k-points, 864-point k-mesh for the density of states): 55 s on 16 vCPUs (AMD EPYC)"}], "the RPA": [{"method": "RPA", "program": "VASP 6.6.1", "structure_from": "r²SCAN", "uncertainty_of_the_calculation": {"formation energy": 0.04}, "notes": ["The RPA's orbitals, r²SCAN's and not PBEsol's, were chosen here partly because they matched measured energies and volumes slightly better, in tests that may have included this crystal."], "values": {"formation energy": 0.02}}]}, "without_a_value": [{"methods": ["HSE06 in VASP"], "why": "It gave no result. The cell is over our size limit for HSE06 in VASP, which counts its volume, electrons and k-points."}, {"methods": ["r²SCAN-L in VASP"], "why": "Our set-up doesn't run it."}, {"methods": ["OFR2 in VASP"], "why": "Our set-up doesn't run it."}, {"methods": ["AFQMC on cohesion, on r²SCAN in our DFT code"], "why": "Our set-up doesn't run it: AFQMC isn't set up for La, for want of an atomic dataset with which its Hartree–Fock and RPA parts are known to be sound."}, {"methods": ["diffusion Monte Carlo on cohesion, on r²SCAN in our DFT code"], "why": "Our set-up doesn't run it: This tool has no energy for a free atom of Os."}]}